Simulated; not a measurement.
{"formula": "AsSe2", "space_group": "C2/m", "property": "dielectric response", "method": {"name": "r²SCAN perturbation theory for the field, and r²SCAN+rVV10 finite displacements for the vibrations, at 0 K", "program": "dft", "known_error": "In our tests against measurements, in r²SCAN, electronic permittivities of main-group and closed-shell compounds were typically 4% too high (65 crystals)."}, "notes": ["In our tests on crystals that have gaps under 1.5 eV and no Pb or Bi, the electronic permittivity was up to 40% off.", "The indices and the reflectance, at normal incidence, hold well below the gap and above the vibrations, and the polarisability is by Clausius and Mossotti's relation. A single permittivity is a mean over directions, and the single index and the reflectance follow from the mean electronic permittivity. The principal indices are listed lowest first, and the birefringence is their spread.", "Tensors have x along a and y in the plane of a and b, and a Born tensor is that of the atom at its site's listed position, with a row for each direction of the field. An element's sites are numbered in the structure's order.", "The listed frequencies are harmonic, at Γ and transverse, with each degenerate set given once, and a negative one is imaginary. Stability away from Γ wasn't calculated."], "caution": "Some of these results are doubtful; see the notes after them.", "structure": {"cell": {"a": 15.691, "b": 3.849, "c": 12.05, "beta": 124.97}, "sites": [["As", "4i", 0.1293, 0, 0.4377], ["As", "4i", 0.1836, 0, 0.0597], ["Se", "4i", 0.1675, 0, 0.8498], ["Se", "4i", 0.2973, 0, 0.6496], ["Se", "4i", 0.4084, 0, 0.4375], ["Se", "4i", 0.467, 0, 0.0671]], "relaxed_in": "r²SCAN+rVV10", "starting_structure": "a guess, made by putting other elements into another crystal's structure, and relaxing or resizing it with learned potentials"}, "values": {"static_permittivity": null, "electronic_permittivity": 16.8, "ionic_permittivity": null, "refractive_index": 4.1, "principal_refractive_indices": [2.884, 4.324, 4.839], "birefringence": 1.956, "reflectance_below_the_gap": 0.369, "electronic_polarisability_Å3_per_formula_unit": 15.0, "static_permittivity_tensor": null, "electronic_permittivity_tensor": [[18.7, 0, 0.09], [0, 23.4, 0], [0.09, 0, 8.32]], "born_charges_e": [{"site": "As1", "mean": 4.4, "tensor": [[4.05, 0, -1.69], [0, 8.3, 0], [-0.99, 0, 0.85]]}, {"site": "As2", "mean": 4.43, "tensor": [[4.26, 0, 1.33], [0, 7.91, 0], [0.82, 0, 1.13]]}, {"site": "Se1", "mean": -2.41, "tensor": [[-2.88, 0, -0.14], [0, -3.85, 0], [-0.56, 0, -0.5]]}, {"site": "Se2", "mean": -2.45, "tensor": [[-2.71, 0, 0.8], [0, -4.42, 0], [0.94, 0, -0.22]]}, {"site": "Se3", "mean": -1.9, "tensor": [[-1.17, 0, 1.61], [0, -4.08, 0], [0.54, 0, -0.45]]}, {"site": "Se4", "mean": -2.07, "tensor": [[-1.54, 0, -1.9], [0, -3.86, 0], [-0.75, 0, -0.8]]}], "infrared_active_frequencies_cm-1": [-76, -59, 26, 26, 55, 94, 104, 118, 124, 141, 147, 168, 174, 273, 279], "permittivity_that_each_adds": null, "other_optical_frequencies_cm-1": [37, 43, 62, 65, 75, 79, 130, 137, 146, 151, 166, 170, 182, 193, 255, 258, 263, 265], "highest_polar_longitudinal_frequency_cm-1": 280}, "ground_state": {"method": "r²SCAN+rVV10", "program": "dft", "energy_above_hull_meV_per_atom": 37, "magnetic_order": "none"}, "notes_on_the_results": {"notes": ["Light that passes straight through the layers has indices of 4.324 and 4.839, which differ by 0.515. The least direct gap is only 0.79 eV in r²SCAN+rVV10, whose gaps are usually too narrow, so the electronic permittivity and the figures that grow with it may be too large. In our tests r²SCAN's ε∞ was 7% above measurement in GaAs, but 29% in Cu₂O, whose band edge has d states.", "The static permittivity is too unsure to count as a result. A vibration at Γ is imaginary, at 76i cm⁻¹, so in r²SCAN+rVV10 the crystal would distort, unless zero-point motion or heat holds it. The ions' response holds only at a minimum. Moving the atoms along the vibration at 76i cm⁻¹ would lower the space group to C2. From the electrons and the real vibrations alone, the static permittivity would be 41.0 along b, and from 9.95 to 29.1 in the plane of a and c, with a mean of 26.7. That leaves out a polar vibration that came out imaginary or at zero, so a real crystal's value may be far higher for a field along that vibration's dipole.", "The lowest optical vibration's kinetic energy is 66% As and 34% Se, and the highest one's 55% As and 45% Se.", "By site, the lowest vibration's kinetic energy is 51% As2, 18% Se4, 15% As1 and 11% Se1.", "The structure's symmetry forbids piezoelectricity.", "The remaining notes are on the crystal's structure and ground state.", "Another structure of this formula, one from Alexandria in space group C2, lies 22 meV per atom below the crystal.", "At its size, the gap in r²SCAN+rVV10 is typically 20 to 40% too narrow, by our tests, and can be under half the real one."]}, "run_times": {"this_property": ["r²SCAN+rVV10 finite-difference Γ-point phonons with their ground state (12 atoms, 120 k-points): 2.7 min on 16 vCPUs (AMD EPYC).", "r²SCAN DFPT permittivity and Born charges with their ground state (12 atoms, 120 k-points, 540-point k-mesh for the density and further k-points of its own for the field's response): 2.3 min on 16 vCPUs (AMD EPYC).", "Together these used 79 vCPU-minutes."]}}